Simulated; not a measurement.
{"formula": "La2IrZn16", "space_group": "R3m", "property": "relaxed structure and formation energy", "method": {"name": "r²SCAN", "program": "dft", "known_error": "On alloys and other crystals with few anions or none in our tests, it missed measured formation enthalpies by 0.05 eV per atom and volumes by 1.5% on average. Its competing phases and elements may have used any of our builds. Put on one zero, their energies agreed within 0.13 meV per atom in nine of ten, but about one magnetic run in fifty ended in another state."}, "notes": ["A learned potential took the relaxation's first steps, and DFT finished it. No distortion of lower symmetry was looked for, except any that an order of spins or orbitals brings, so the crystal may be unstable against one.", "The values with spin–orbit coupling rest on a further run, with no atom moved. All the others leave it out.", "The hull is built from a list of measured and predicted phases of these elements, in the same method. Most of those were relaxed by a learned potential and then loosely by DFT, which in a few left the potential's cell as it was.", "In our tests the cohesive energies of 22 transition metals missed by 0.4 eV per atom on average, and a compound carries its elements' errors in proportion.", "The states at the Fermi level are averaged over about 0.1 eV.", "A label such as La1 counts that element's sites, in the structure's order.", "The formation energy is relative to double hcp La, fcc Ir and hcp Zn.", "Our list of phases has no other structure of this formula, so none was compared."], "values": {"formation_energy_eV_per_atom": -0.317, "energy_above_hull_meV_per_atom": 10, "cohesive_energy_eV_per_atom": 2.35, "band_gap_eV": 0.0, "states_at_fermi_level_per_eV_per_atom": 0.42, "unenhanced_sommerfeld_coefficient_mJ_per_K2_per_mol_of_atoms": 0.98, "density_g_per_cm3": 8.16, "volume_Å3_per_atom": 16.23, "magnetic_order": "none", "formation_energy_with_spin_orbit_eV_per_atom": -0.316, "band_gap_with_spin_orbit_eV": 0.0, "states_at_fermi_level_with_spin_orbit_per_eV_per_atom": 0.41, "dimensions_of_bonding": 3, "is_polar": true, "nearest_neighbours_Å": {"Zn–Zn": 2.54, "Ir–Zn": 2.63, "La–Ir": 3.06, "La–Zn": 3.19}, "neighbours": {"La1": "19 Zn at 3.19 to 3.51 Å", "La2": "1 Ir at 3.06 Å and 18 Zn at 3.26 to 3.50 Å", "Ir": "13 Zn at 2.63 to 2.86 Å and 1 La at 3.06 Å", "Zn1": "1 Ir at 2.63 Å, 12 Zn (3 at 2.79, 3 at 2.85 and 6 at 2.86 Å) and 1 La at 3.19 Å", "Zn2": "9 Zn at 2.55 to 2.79 Å, 1 Ir at 2.70 Å and 2 La at 3.35 and 3.51 Å [icosahedron]", "Zn3": "8 Zn at 2.58 to 2.86 Å, 1 Ir at 2.79 Å and 3 La (1 at 3.25, 1 at 3.31 and 1 at 3.50 Å) [distorted icosahedron]", "Zn4": "9 Zn at 2.60 to 2.85 Å and 3 La (1 at 3.26, 1 at 3.38 and 1 at 3.42 Å) [distorted icosahedron]", "Zn5": "9 Zn at 2.54 to 2.86 Å, 1 Ir at 2.86 Å and 2 La at 3.26 Å [distorted icosahedron]"}, "lowest_mixture_of_other_formulas": [{"formula": "La2Zn17", "space_group": "R-3m", "share_of_atoms": 0.75, "formation_energy_eV_per_atom": -0.298, "structure_is_from": "the Materials Project"}, {"formula": "LaIr2Zn9", "space_group": "I4_1/amd", "share_of_atoms": 0.184, "formation_energy_eV_per_atom": -0.358, "structure_is_from": "Alexandria"}, {"formula": "LaIr2Zn3", "space_group": "P6/mmm", "share_of_atoms": 0.066, "formation_energy_eV_per_atom": -0.569, "structure_is_from": "Alexandria"}], "energy_above_that_mixture_meV_per_atom": 10}, "structure": {"cell": {"a": 9.005, "c": 13.174}, "sites": [["La", "3a", 0, 0, 0], ["La", "3a", 0, 0, 0.3263], ["Ir", "3a", 0, 0, 0.5583], ["Zn", "3a", 0, 0, 0.7577], ["Zn", "9b", 0.1638, 0.8362, 0.4911], ["Zn", "9b", 0.1668, 0.8332, 0.1481], ["Zn", "9b", 0.1692, 0.8308, 0.8392], ["Zn", "18c", 0, 0.2821, 0.6572]], "relaxed_in": "r²SCAN", "before_relaxation": {"source": "a calculated one from the Alexandria database", "space_group": "R3m", "cell": {"a": 9.109, "c": 13.337}, "sites": [["La", "3a", 0, 0, 0], ["La", "3a", 0, 0, 0.3277], ["Ir", "3a", 0, 0, 0.558], ["Zn", "3a", 0, 0, 0.7582], ["Zn", "9b", 0.1631, 0.8369, 0.4912], ["Zn", "9b", 0.1663, 0.8337, 0.1465], ["Zn", "9b", 0.1698, 0.8302, 0.8408], ["Zn", "18c", 0, 0.2835, 0.6574]]}}, "notes_on_the_results": {"notes": ["The relaxed crystal is itself among the listed phases, one from Alexandria.", "No lower state came from starting with parallel spins."]}, "run_times": {"relaxation_and_ground_state": ["The learned potential PET-MAD, first guess at the structure, which DFT may not use (19 atoms): 14 s on 4 vCPUs (AMD EPYC).", "r²SCAN single point, 2 runs (19 atoms): 19 s (32 k-points, spin-polarised) and 20 s (5×5×5 k-mesh, light settings) on 4 vCPUs (AMD EPYC).", "r²SCAN single point, 3 runs (19 atoms): from 10 s (5×5×5 k-mesh, spin-polarised, light settings) to 20 s (400 k-points) on 16 vCPUs (AMD EPYC), summing to 43 s.", "r²SCAN relaxation (19 atoms, 175 k-points, 5 steps): 21 s on 16 vCPUs (AMD EPYC).", "r²SCAN single point with band energies (19 atoms, 175 k-points, bands at 98 k-points): 25 s on 16 vCPUs (AMD EPYC).", "r²SCAN single point with density of states (19 atoms, 80 k-points, 640-point k-mesh for the density of states): 19 s on 16 vCPUs (AMD EPYC).", "r²SCAN+SOC single point with density of states (19 atoms, 80 k-points, 640-point k-mesh for the density of states): 60 s on 16 vCPUs (AMD EPYC).", "Together these used 48 vCPU-minutes."]}}